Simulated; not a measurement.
{"formula": "Cs2La2CeS6", "space_group": "C2/m", "property": "refractive index and optical absorption", "method": {"name": "r²SCAN+rVV10 by independent particles, moved to HSE06's gap, without excitons, local fields, phonons or spin–orbit coupling", "program": "dft", "known_error": "In our tests on 54 crystals with direct gaps over 1.2 eV, it missed the refractive index measured below the gap by 3% on average, while Abbe numbers were about a quarter too high, and absorption near the edge was often only half the measured."}, "notes": ["The onsets share the error of HSE06's gap. In our three tests on gaps that end in an empty f level, HSE06 without spin–orbit coupling lay 0 to 1.1 eV above the measured optical gap.", "Coordinates of k are in the reciprocal axes of the conventional cell.", "The remaining notes are on the crystal's structure and ground state.", "r²SCAN leaves the 4f electron of trivalent Ce at the Fermi level, which can make an insulator a metal. A partly filled 4f shell has several states in r²SCAN, and a calculation can end in one that is up to 0.1 eV per atom above the lowest.", "The gap in r²SCAN+rVV10 is typically 20 to 30% too narrow, by our tests."], "caution": "Some of these results are doubtful; see the notes after them.", "values": {"refractive_index_at_long_wavelengths": 2.12, "electronic_permittivity": 4.51, "refractive_index_at_589_nm": 2.27, "refractive_index_at_589_nm_by_polarisation": {"perpendicular to the ab plane": 2.11, "along a": 2.34, "along b": 2.35}, "birefringence_at_long_wavelengths": 0.166, "birefringence_at_589_nm": 0.243, "abbe_number": null, "onset_of_direct_absorption_at_1_per_μm_eV": 2.69, "onset_above_band_gap_eV": 0.15, "onset_of_direct_absorption_at_10_per_μm_eV": 2.91, "direct_absorption_at_589_nm_per_μm": 0, "efficiency_of_an_ideal_solar_cell_0.5_μm_thick_by_direct_absorption_percent": 8.5}, "structure": {"cell": {"a": 7.332, "b": 12.617, "c": 8.477, "beta": 106.99}, "sites": [["Cs", "4g", 0, 0.17, 0], ["La", "4h", 0, 0.3342, 0.5], ["Ce", "2c", 0, 0, 0.5], ["S", "4i", 0.253, 0, 0.3188], ["S", "8j", 0.2195, 0.1602, 0.6809]], "relaxed_in": "r²SCAN+rVV10", "starting_structure": "a calculated one from the Alexandria database"}, "ground_state": {"method": "r²SCAN+rVV10", "program": "dft", "energy_above_hull_meV_per_atom": 42, "magnetic_order": "none"}, "notes_on_the_results": {"notes": ["Every transition is moved up by 1.07 eV, which makes the least direct gap 2.54 eV, as in HSE06. That is also its band gap.", "The transition across r²SCAN+rVV10's least direct gap, at the zone-boundary point k = (0, 1, 0), is forbidden or nearly so: its Kane energy 2|p|²/m is under 0.01 eV. The first transition at that point whose mean Kane energy is 1 eV or more lies 1.93 eV higher.", "Some polarisation reaches 1 per μm at 2.68 eV, and at 2.82 eV all of them do, a spread of 0.14 eV. The first polarisation lies nearly perpendicular to the bc plane and the last perpendicular to the ab plane, 82° apart.", "Up to 10 eV, the mean ε₂, smoothed by 0.1 eV, has peaks of 2.3 at 3.1 eV, 4.2 at 5.1 eV, 4.1 at 5.8 eV and 6.5 at 8.3 eV.", "The mean index rises by 0.1900 from 656 to 486 nm, for an Abbe number of 6.7, which doesn't count, since the crystal absorbs at or near those wavelengths.", "Sunlight (AM1.5G) offers 5.7 mA/cm² above the band gap of 2.54 eV, of which a film 500 nm thick on a mirror, with no reflection at its front, absorbs 4.2. With only the radiative loss of a perfect absorber with that gap, a film's efficiency would be 8.5%.", "r²SCAN+rVV10 misplaces the f levels of La and Ce, so the transitions from or to them are unreliable.", "Spin–orbit coupling, which is left out, narrows the band gap by 0.08 eV, and may move the onsets by as much.", "The remaining notes are on the crystal's structure and ground state.", "Its Ce comes out tetravalent, with no moment, which is doubtful in a compound without N, O, F or Cl: in our tests Ce was trivalent in all 30 such compounds that had a gap and a measured structure, though most of their formulas ask for that. So the real crystal, if it exists, may have moments on Ce, and then a narrower gap or none, whatever the method's usual error."]}, "run_times": {"this_property": ["HSE06 single point with band energies (11 atoms, 45 k-points, bands at 7 k-points): 10 min on 16 vCPUs (Intel Xeon).", "r²SCAN+rVV10 single point with independent-particle optics (11 atoms, 48 k-points, 145 bands, k·p interpolation between the k-points): 2.6 min on 4 vCPUs (Intel Xeon).", "r²SCAN+rVV10 single point with independent-particle optics (11 atoms, 48 k-points, 1 k-point for the optics, 55 empty bands): 35 s on 4 vCPUs (AMD EPYC).", "Together these used 2.9 vCPU-hours."]}}